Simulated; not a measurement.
{"formula": "NaBiB2O5", "space_group": "C2", "property": "refractive index and optical absorption", "method": {"name": "r²SCAN by independent particles, moved to HSE06's gap, without excitons, local fields, phonons or spin–orbit coupling", "program": "dft", "known_error": "In our tests on 54 crystals with direct gaps over 1.2 eV, it missed the refractive index measured below the gap by 3% on average, while Abbe numbers were about a quarter too high, and absorption near the edge was often only half the measured."}, "notes": ["Local fields, which are strong in a molecule or a molecular ion, would lower the index most along its bonds, and can halve the birefringence. If p, d or f levels of Bi form a band edge, spin–orbit coupling mixes them, which can shrink the spread between polarisations.", "The onsets share the error of HSE06's gap. In our tests on 56 compounds of Tl, Pb or Bi, HSE06 without spin–orbit coupling missed the measured gap by 0.5 eV on average, and was usually too wide.", "Coordinates of k are in the reciprocal axes of the conventional cell.", "The remaining notes are on the crystal's structure and ground state.", "With spin–orbit coupling a gap in r²SCAN is usually too narrow, so it needn't be nearer the real one than the gap without."], "caution": "Some of these results are doubtful; see the notes after them.", "structure": {"cell": {"a": 6.33, "b": 9.939, "c": 3.844, "beta": 91.4}, "sites": [["Na", "2a", 0, 0, 0], ["Bi", "2b", 0, 0.329, 0.5], ["B", "4c", 0.1829, 0.7126, 0.9045], ["O", "2a", 0, 0.6474, 0], ["O", "4c", 0.1847, 0.155, 0.3298], ["O", "4c", 0.2436, 0.8346, 0.0414]], "relaxed_in": "r²SCAN", "starting_structure": "a calculated one from the Alexandria database"}, "values": {"refractive_index_at_long_wavelengths": 1.77, "electronic_permittivity": 3.14, "refractive_index_at_589_nm": 1.81, "refractive_index_at_589_nm_by_polarisation": {"along b": 1.76, "at 40° from c": 1.78, "at 38° from a": 1.87}, "birefringence_at_long_wavelengths": 0.107, "birefringence_at_589_nm": 0.118, "abbe_number": 34, "onset_of_direct_absorption_at_1_per_μm_eV": 5.48, "onset_above_band_gap_eV": 0.04, "onset_of_direct_absorption_at_10_per_μm_eV": 5.78, "direct_absorption_at_589_nm_per_μm": 0, "efficiency_of_an_ideal_solar_cell_0.5_μm_thick_by_direct_absorption_percent": 0.0}, "ground_state": {"method": "r²SCAN", "program": "dft", "energy_above_hull_meV_per_atom": 70, "magnetic_order": "none"}, "notes_on_the_results": {"notes": ["Every transition is moved up by 0.87 eV, which makes the least direct gap 5.48 eV, as in HSE06. The band gap in HSE06 is 5.44 eV, and without phonons nothing is absorbed between the two.", "The transition across r²SCAN's least direct gap, at the zone-boundary point k = (0.5, 0.5, 0), is allowed: its Kane energy 2|p|²/m is 1.42 eV, as a mean over polarisations.", "Some polarisation reaches 1 per μm at 5.48 eV, and at 5.75 eV all of them do, a spread of 0.27 eV. The first polarisation lies at 25° from a and the last at 28° from c, 88° apart.", "Up to 12 eV, the mean ε₂, smoothed by 0.1 eV, has peaks of 3.9 at 6.6 eV, 4.7 at 7.2 eV, 4.9 at 7.8 eV and 3.4 at 9.5 eV.", "Spin–orbit coupling, which is left out, narrows the least direct gap by 0.55 eV, and may move the onsets by as much.", "The remaining notes are on the crystal's structure and ground state.", "Without spin–orbit coupling, a wide gap in r²SCAN of an oxide of Bi is typically within about 10% of the measured edge of absorption."]}, "run_times": {"this_property": ["HSE06 single point with band energies (9 atoms, 45 k-points, bands at 6 k-points): 5 s on 16 vCPUs (AMD EPYC).", "r²SCAN single point with independent-particle optics (9 atoms, 144 k-points, 72-point k-mesh for the optics, 57 bands, k·p interpolation between the k-points): 37 s on 4 vCPUs (Intel Xeon).", "r²SCAN single point with independent-particle optics (9 atoms, 144 k-points, 1 k-point for the optics, 18 empty bands): 38 s on 4 vCPUs (Intel Xeon).", "Together these used 6.3 vCPU-minutes."]}}